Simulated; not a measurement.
{"film": "amorphous In–Ga–Zn oxide (In:Ga:Zn = 1:1:2)", "defect": "one added H", "method": "Plane-wave PAW DFT in VASP 6.6.1, with the potentials In_d, Ga_d_GW, Zn, O and H, at 450 eV, in a periodic amorphous cell of about 72 metal atoms, made self-consistent at the one k-point (¼, ¼, ¼). Each run begins with a rough one in PBEsol, which in a charged cell gives a BRMIX warning, as it starts from neutral atoms. Every run is a single point at a structure that r²SCAN relaxed in our DFT code, in a cell that a learned potential had quenched. A defect's structure is a minimum from a search about one site. It needn't be the lowest there, nor its charge the stable one. The cell has one defect for about 100 O, and a uniform background cancels any charge. Its O are matched to the perfect film's by the least movement, which also names any vacant site, and a distance from the defect is from the nearest of that site and its H. r²SCAN and LAK are meta-GGAs, and HSE06 is a screened hybrid. A quadrupole coupling, as NMR sees it, is C_Q = eQV_zz/h, where V_zz is the largest principal value in size of the electric field gradient at the nucleus, with the atoms at rest and no spin. η is that tensor's asymmetry, from 0 to 1, and near 1 the sign of C_Q means little. Q is 2.85783 for ²H, −25.58 for ¹⁷O, 772 for ¹¹⁵In, 107 for ⁷¹Ga and 122 for ⁶⁷Zn, in mb (Pyykkö, Mol. Phys. 116, 1328, 2018), the last good to 8%. The cores are frozen, so their polarisation is left out. The atoms described are any H, any hydroxyl's O, the nearest metal to any H on metal and, where electrons are trapped, the nearby metal or pair of metals whose spheres gain most s electrons in r²SCAN. Beside an H, those must also match the metals that hold the electrons in our DFT code. If that leaves no O or no metal, the most changed one is added, which is that within 4 Å whose 1s level the defect moves most, up or down. In, Ga and Zn count as bonded to O within 2.65, 2.35 and 2.5 Å, and to H within 2.45, 2.2 and 2.25, and H to O within 1.3.", "film's_making": "The film is modelled by 8 cubic, periodic and stoichiometric cells of 162 atoms, with no surface and no hydrogen of their own. A learned potential cooled each from a melt, at 30 K/ps from 1,900 to 700 K, at no pressure. Most compositions were cooled more slowly, but those like this one then tend to crystallise. r²SCAN relaxed the cells to zero pressure, though a cube keeps a shear stress of about 1 GPa, and aged them: it put a vacancy (neutral, and +2) or a proton at each O, or a hydride beside each metal atom, relaxed, undid that and relaxed again, and kept any form that was over 0.04 eV lower with no O–O or metal–metal bond. A wider search can still find lower ones. A sputtered or ALD film isn't made so, and its structure may differ.", "known_errors": "Against PySCF's r²SCAN with all electrons in 11 small molecules, the gradients at In, Ga and Zn were on average 10 to 12% too small with the usual potentials, and 2 to 4% with semicore ones, which free the next s and p shells. With either they were about 4% too small at O, and 3% too large at H. In four cells of amorphous InGaZnO₄, semicore potentials raised In's by 10%, Ga's by 9% and Zn's by 4%. No value here is corrected for that. In five defects' cells with the usual potentials, a cutoff of 600 eV or four k-points moved an element's in r²SCAN by under 1% on average. No larger cell was tried, and no second code has repeated a film.", "lab_check": "Against seven measured couplings of Zn, Ga and O in crystalline oxides and hydroxides, r²SCAN's median miss was 20%, which misses our bar of 15%, LAK's 20% and HSE06's 18%. r²SCAN's were 20 to 26% too small at three Ga, 43% at the one Zn, and up to 17% too large at three O. With semicore potentials, which we tried afterwards, its median miss was 18%. We found none at In or H, or in a film.", "series": "Quadrupole couplings: added H atoms in amorphous In–Ga–Zn oxide (In:Ga:Zn = 1:1:2)", "cell": {"name": "cell 5, site 81", "atoms_with_no_defect": "In18 Ga18 Zn36 O90", "side_Å": 12.83, "film's_density_g/cm³": 5.67}, "charge": "−1", "hydrogen_is": "a hydroxyl", "atoms_within_4_Å_of_the_defect_or_described_below,_by_their_numbers_in_this_cell,_xyz_in_Å": "H 162: 0.00 0.00 0.00; O 94: 0.55 -0.78 0.29; O 160: -0.57 1.37 -0.74; Zn 70: 1.43 -0.34 1.92; Zn 58: -0.37 -2.36 -0.59; Zn 65: 1.01 1.51 -1.85; O 161: 0.07 1.14 2.42; Zn 38: 2.13 -1.19 -1.17; In 8: -0.44 2.58 1.06; O 157: 0.48 -1.80 -2.20; O 81: 2.69 0.76 -1.10; Zn 54: -0.62 -0.56 -3.18; Zn 55: -2.24 1.77 -1.65; O 117: -1.99 -2.67 0.39; O 86: 1.45 3.07 0.28; Ga 18: 3.02 2.12 0.49; O 92: 3.35 0.67 1.68; O 135: -2.38 0.23 -3.04; O 144: 0.33 1.05 -3.75; Ga 19: 3.17 -2.88 0.33", "about_this_form": ["In r²SCAN this form's highest filled level lies over the conduction edge or within 0.3 eV of it, so in a larger cell the band may take its electrons.", "Its H is bonded as at charge +1, and metals nearby trap the two further electrons. Except in Ga-rich films with no In, such forms nearly always lie over their site's form at +1 in HSE06, even with the Fermi level at the conduction edge."], "nuclei": [{"nucleus": "²H of atom 162", "is": "a hydroxyl's H", "neighbours_(and_how_many_O_each_metal_has)": "nearest O at 1.001 and 1.67 Å; its O has Zn at 1.90 Å (4 O), Zn at 2.03 Å (4 O), Zn at 2.19 Å (4 O)", "C_Q_MHz": {"r²SCAN": 0.19, "LAK": 0.188, "HSE06": 0.19}, "η": {"r²SCAN": 0.08, "LAK": 0.09, "HSE06": 0.08}}, {"nucleus": "¹⁷O of atom 94", "is": "a hydroxyl's O", "neighbours_(and_how_many_O_each_metal_has)": "Zn at 1.90 Å (4 O), Zn at 2.03 Å (4 O), Zn at 2.19 Å (4 O); H at 1.001 Å", "from_the_defect_Å": 1.0, "in_the_perfect_film": "Ga at 1.87 Å (4 O), Zn at 1.92 Å (4 O), Zn at 2.05 Å (4 O), Zn at 2.13 Å (4 O)", "moved_from_there_Å": 1.35, "in_the_perfect_film_in_r²SCAN": {"C_Q_MHz": 3.51, "η": 0.85}, "C_Q_MHz": {"r²SCAN": 4.46, "LAK": -4.54, "HSE06": 4.57}, "η": {"r²SCAN": 0.95, "LAK": 0.92, "HSE06": 0.92}}, {"nucleus": "⁷¹Ga of atom 19", "is": "a metal with a share of the trapped electrons", "neighbours": "O at 1.94, 1.98 and 2.00 Å; nearest metal Zn at 2.49 Å", "from_the_defect_Å": 4.29, "in_the_perfect_film": "O at 1.84, 1.87, 1.87 and 1.89 Å; nearest metal Zn at 2.83 Å", "moved_from_there_Å": 0.26, "s_electrons_gained_in_r²SCAN": 0.18, "in_the_perfect_film_in_r²SCAN": {"C_Q_MHz": -8.8, "η": 0.85}, "C_Q_MHz": {"r²SCAN": -23.4, "LAK": -25.1, "HSE06": -25.3}, "η": {"r²SCAN": 0.07, "LAK": 0.07, "HSE06": 0.05}}], "other_atoms_within_4_Å": {"columns": "the atom (and its neighbours), its distance from the defect in Å, C_Q in MHz in the perfect film in r²SCAN, the same here in r²SCAN, LAK and HSE06, and η here in r²SCAN", "rows": ["O 160 (InZn2) 1.67 3.78 3.19 2.98 3.34 0.61", "Zn 70 (4 O) 2.41 -22.9 -30.8 -31.1 -32.3 0.32", "Zn 58 (4 O) 2.46 26.9 -25.4 -25.6 -26.6 0.53", "Zn 65 (4 O) 2.59 22.8 21.7 22.1 22.1 0.57", "O 161 (InGaZn) 2.68 5.41 -5.32 -4.91 -5.58 0.85", "Zn 38 (4 O) 2.71 26.4 7.8 7.1 6.7 0.60", "In 8 (5 O) 2.83 -174 -180 -178 -192 0.43", "O 157 (Zn4) 2.88 -0.83 1.28 1.19 1.30 0.43", "O 81 (InGaZn2) 3.01 2.85 -2.12 -2.05 -2.25 0.92", "Zn 54 (4 O) 3.29 -20.2 -20.4 -20.7 -21.4 0.61", "Zn 55 (4 O) 3.30 -20.5 -19.5 -19.7 -20.3 0.23", "O 117 (InGaZn) 3.35 4.50 4.39 3.97 4.60 0.64", "O 86 (In2GaZn) 3.41 3.42 3.56 3.42 3.72 0.40", "Ga 18 (5 O) 3.72 -19.9 -18.9 -19.1 -19.7 0.65", "O 92 (InGaZn2) 3.81 -2.45 -2.05 -2.01 -2.13 0.38", "O 135 (In2Zn2) 3.86 -2.35 -2.51 -2.44 -2.59 0.74", "O 144 (InZn3) 3.91 4.01 4.13 3.89 4.27 0.17"]}, "run_times": ["r²SCAN ground state, with core levels and field gradients, in VASP, 2 runs (162 to 163 atoms): 559 to 579 s each on 16 vCPUs (AMD EPYC, Intel Xeon).", "LAK ground state, with core levels and field gradients, in VASP (163 atoms): 851 s on 16 vCPUs (Intel Xeon).", "HSE06 ground state, with core levels and field gradients, in VASP (163 atoms): 2,200 s on 16 vCPUs (Intel Xeon)."]}